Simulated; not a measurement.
{"material": "amorphous Si₅₅Ta₄₅ oxynitride with 8% N", "family": "silicate, aluminate and oxynitride glasses", "design": {"Al": 0, "Mg": 0, "Sr": 0, "La": 0, "Y": 0, "Sc": 0, "Ta": 45, "Ti": 0, "nitrogen": 8}, "nominal_atomic_percent": {"Si": 17.52, "Ta": 14.33, "O": 62.7, "N": 5.45}, "method": "A learned potential (a NEP fitted to r²SCAN) cooled 16 melts of about 401 atoms from 3729 K at 7 K/ps in LAMMPS. Anions were kept from pairing in the melts, and any percentage of N in the name is of the anions. The densities and neighbours are the potential's, at 300 K, over the 16 that stayed amorphous. The mean coordination counts the anions around a cation, which lie within 2.1 Å of Si and 2.6 Å of Ta, or 0.1 Å more for nitrogen. The neighbours are counted in the same way. The rest are means over small cells, which the potential quenched faster. r²SCAN in the DFT code relaxed the atoms without spin, in a cell whose volume the potential had set, and HSE06 was run on the result. A gap lies between a cell's highest filled and lowest empty levels at Γ, so tail and defect states count. The formation energy is from the elements' crystals and O₂ and N₂ molecules, with no correction. The quench is many orders of magnitude faster than any real melt's, and the glass has no hydrogen or pores, so a deposited film may be denser or lighter. This composition may crystallise, unmix or lose nitrogen when it is really melted.", "check_against_measurements": {"summary": "This method's density was compared with 56 measurements on bulk silicate, aluminate and oxynitride glasses, of which 23 were new after the potential's last refit. It was 4% low on average and 11% low at worst, in the only glass with Ta, and a change between two glasses was off by 3.7% (root mean square). Only one glass had Ti, and every one with nitrogen also had Mg, Sr, Sc, Y or La. The number density is the same quantity over the known mean mass, so it has the same errors. No deposited film was compared, and nor was any gap, formation energy or coordination number.", "properties": {"density": {"bar": "met", "least_change_taken_as_resolved": "8%"}, "number density": {"bar": "met", "least_change_taken_as_resolved": "8%"}}}, "density_g_per_cm3": {"mean": 4.461, "standard_error": 0.018}, "atoms_per_nm3": {"mean": 64.481, "standard_error": 0.228}, "mean_coordination": {"mean": 4.522, "standard_error": 0.006}, "formation_energy_ev_per_atom": {"mean": -2.738, "standard_error": 0.012}, "r2scan_gap_ev": {"mean": 3.159, "standard_error": 0.094}, "hse06_gap_ev": {"mean": 4.104, "standard_error": 0.106}, "each_glass_density_g_per_cm3": [4.414, 4.48, 4.418, 4.49, 4.477, 4.505, 4.414, 4.347, 4.337, 4.533, 4.385, 4.483, 4.589, 4.475, 4.469, 4.564], "neighbours": {"Si": {"O": {"number": 3.676, "distance_angstrom": 1.627}, "N": {"number": 0.324, "distance_angstrom": 1.718}}, "Ta": {"O": {"number": 4.517, "distance_angstrom": 1.963}, "N": {"number": 0.642, "distance_angstrom": 2.007}}}, "small_cells": {"asked": 6, "relaxed": 6, "with_hse06": 6, "whose_relaxation_ended_early": 0, "with_crystalline_order": 0}, "run_times": ["a learned potential's quench at 7 K/ps in LAMMPS, 4 melts to a run, 4 runs (399 to 402 atoms): 2,435 to 2,527 s each on 4 vCPUs (Intel Xeon).", "a learned potential's quench of 6 small cells in LAMMPS (82 atoms): 142 s on 4 vCPUs (Intel Xeon).", "r²SCAN relaxation, 6 runs (78 to 82 atoms): 58 to 104 s each on 16 vCPUs (Intel Xeon).", "r²SCAN single point, 6 runs (78 to 82 atoms): 7 to 13 s each on 16 vCPUs (Intel Xeon).", "HSE06 single point, 6 runs (78 to 82 atoms): 18 to 41 s each on 16 vCPUs (Intel Xeon)."]}